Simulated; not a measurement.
{"formula": "LaSb3O9", "space_group": "Cmcm", "property": "point defect", "of": {"defect": "interstitial La"}, "method": {"name": "r²SCAN supercell at one k-point, searched from several starting structures in PBEsol, corrected for its size, and set against HSE06's band edges", "program": "VASP 6.6.1, with our DFT code for the band edges and the permittivity, and pydefect 0.10.1 for the correction", "known_error": "This sort of defect wasn't checked systematically, but donors' levels deeper than 0.1 eV were 0.4 eV from measured ones on average, and anion vacancies' 0.6 eV; formation energies were 0.5 eV off for Schottky and Frenkel pairs, nearly all in halides, and a like calculation of neutral oxygen vacancies was 0.8 eV off."}, "notes": ["Charges from +3 to +1 were calculated, in a supercell of 104 atoms whose images lie 11.0 Å apart. There, at one mean-value k-point, away from Γ, VASP relaxed six defect structures with PBEsol, and then, with r²SCAN, the best at each charge that the defect held. A relaxation stops, often at its first step in the second functional, once it is predicted to gain under 4 meV more in the first or 8 meV in the second, and that gain is counted. One that runs out of steps may have up to 50 meV left. The size correction (after Kumagai and Oba) uses a static permittivity of 12.7 to 19.9 by axis.", "Where La has a partly filled d or f shell, its levels are less sure, since r²SCAN misplaces such a shell.", "The remaining notes are on the crystal's structure and ground state.", "The gap in r²SCAN is typically 20 to 30% too narrow, by our tests."], "caution": "Some of these results are doubtful; see the notes after them.", "structure": {"cell": {"a": 6.556, "b": 8.894, "c": 11.816}, "sites": [["La", "4c", 0, 0.2552, 0.25], ["Sb", "4a", 0, 0, 0], ["Sb", "8f", 0, 0.3783, 0.5917], ["O", "4c", 0, 0.5607, 0.25], ["O", "8f", 0, 0.1638, 0.6151], ["O", "8f", 0, 0.3961, 0.074], ["O", "16h", 0.196, 0.112, 0.0984]], "relaxed_in": "r²SCAN", "starting_structure": "a measured one from the Crystallography Open Database"}, "values": {"host_band_gap_eV": 3.51, "stable_charges": [3, 2], "further_charges_may_be_stable": true, "transition_levels": [{"charges": "+3/+2", "above_valence_band_eV": null, "below_conduction_band_eV": null}], "formation_energy_with_fermi_level_at_valence_band_top_eV": {"+3": -5.07, "+2": null}, "formation_energy_with_fermi_level_in_mid_gap_eV": 0.2, "growth_for_these_energies": {"favours_the_defect": "most", "chemical_potentials_from_elements_at_0_K_eV": {"La": -7.88}, "in_equilibrium_with": ["solid LaSbO₄ from the Materials Project", "solid LaSb₅O₁₂ from the Materials Project"]}, "opposite_growth": {"chemical_potentials_from_elements_at_0_K_eV": {"La": -9.38}, "in_equilibrium_with": ["O₂ gas at 1000 K and 1 bar", "solid SbO₂ from the Materials Project"], "adds_to_formation_energy_eV": 1.51}}, "ground_state": {"method": "r²SCAN", "program": "our DFT code", "energy_above_hull_meV_per_atom": 0, "magnetic_order": "none"}, "notes_on_the_results": {"notes": ["Aligned by the mean electrostatic potential, HSE06's valence-band top lies 0.87 eV below r²SCAN's, and its conduction-band bottom 0.28 eV above r²SCAN's, whose gap is 2.37 eV with the supercell's settings. These values leave out spin–orbit coupling, which hardly changes the ground state's gap. Unless it is said below, a deep level stays put while those edges move, so its depth changes by that edge's shift.", "The level (+3/+2) isn't settled: at a charge of +2, the search for a trapped electron found only one that has at most a quarter of its orbital on any one atom, and whose depth this method can't give. It isn't known whether the defect can turn negative.", "At a charge of +3, it has 7 O at 2.35 to 2.70 Å, and one La atom has moved 1.7 Å away from it.", "From its element at 0 K, whatever else that would form, it costs 7.87 eV less.", "These further numbers aren't settled. At a charge of +2 the search for a trapped electron found one that is bound by 0.16 eV, but only 23% of it lies on its leading atom. The distortion that traps the electron costs 0.95 eV, so that its light would peak at 2.40 eV.", "Whether a charge more negative than +2 is stable isn't known, since that turns on an energy that this method can't give.", "These numbers aren't settled, and are only for information. With the Fermi level at the valence-band top, the formation energy came out at −1.76 eV or less at a charge of +2, 1.66 eV or less at +1 and 5.14 eV or less at 0. A bound isn't a run's energy, but that of the next charge with a weakly bound carrier added.", "O₂ is taken as no richer than at 1000 K and 1 bar, and all else is at 0 K. With the Fermi level less than 1.69 eV above the valence-band top its energy is below zero, so it would form until it had pushed the Fermi level back.", "The size correction reaches 1.7 eV, so the energy at a charge of +3 is less sure. Only its likeliest places were calculated, so a lower one may have been missed. Only the nearest neighbours are listed, so longer bonds may be left out. HSE06 often makes so wide a gap too narrow, by a few tenths of an eV or, in the widest, by over 2 eV, so levels may lie further from one edge or both than is given, and one just inside the true gap may be missed. The edges' error also passes into the formation energies of charged states, and of those with a shallow or localised carrier.", "The remaining notes are on the crystal's structure and ground state.", "The crystal's relaxation began in space group P2_1/m with 26 atoms in the primitive cell, and ended within 0.03 Å of the higher symmetry of space group Cmcm."]}, "run_times": {"this_property": ["Our DFT code, r²SCAN single point (26 atoms, 24 k-points): 29 s on 4 vCPUs (Intel Xeon).", "Our DFT code, r²SCAN single point (26 atoms, 120 k-points): 14 s on 16 vCPUs (AMD EPYC).", "Our DFT code, HSE06 single point (26 atoms, 24 k-points): 1.8 min on 16 vCPUs (AMD EPYC).", "Our DFT code, r²SCAN single point with band energies (26 atoms, 72 k-points, bands at 4 k-points): 9 s on 16 vCPUs (AMD EPYC).", "Our DFT code, r²SCAN DFPT Γ-point phonons, permittivity and Born charges with their ground state (26 atoms, 48 k-points, further k-points of its own for the field's response): 2.1 min on 16 vCPUs (AMD EPYC).", "pydefect, finite-size charge corrections, 14 runs: 2 to 6 s each on 4 vCPUs, summing to 37 s.", "Its runs, timed or not, include those on the perfect crystal, and any on an element, but not those behind its hull of competing phases."]}}